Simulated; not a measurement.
{"formula": "Ca6Au2In", "space_group": "Immm", "property": "plasma frequency and Fermi velocity", "method": {"name": "r²SCAN", "program": "The DFT code and BoltzTraP2 26.3.1", "known_error": "In our tests on 28 metals, its plasma frequencies missed the measured ones by 13% in the median and were mostly too high, most of all in the magnets Fe and FeSn, at 1.7 and 2.6 times the measured."}, "notes": ["BoltzTraP2 interpolated the bands from 1148 irreducible k-points. The sums over the Fermi surface are at 300 K, without spin–orbit coupling. The plasma frequency is Drude's, unscreened. All electrons are taken to have one mean free path λ, which isn't calculated. Correlations that make electrons heavier are left out.", "These are the figures of the magnetic order that is given, and can change much with that order."], "caution": "The crystal's structure or ground state is in some doubt; see the notes after the results.", "values": {"plasma_frequency_eV": 2.23, "rms_fermi_velocity_1e5_m_per_s": 3.11, "resistivity_times_mean_free_path_1e-16_ohm_m2": 34.6, "lowest_plasma_frequency_eV": 1.7, "highest_plasma_frequency_eV": 2.79, "resistivity_times_mean_free_path_along_best_axis_1e-16_ohm_m2": 25.2, "resistivity_times_mean_free_path_along_worst_axis_1e-16_ohm_m2": 51.0, "spin_polarisation_of_current_percent": 2}, "structure": {"cell": {"a": 9.651, "b": 10.254, "c": 11.164}, "sites": [["Ca", "8l", 0, 0.3099, 0.2433], ["Ca", "8m", 0.1885, 0, 0.1581], ["Ca", "8n", 0.2909, 0.3226, 0], ["Au", "4g", 0, 0.1823, 0], ["Au", "4i", 0, 0, 0.3657], ["In", "2b", 0, 0.5, 0.5], ["In", "2d", 0.5, 0, 0.5]], "relaxed_in": "r²SCAN", "starting_structure": "a calculated one from the Alexandria database"}, "ground_state": {"method": "r²SCAN", "program": "dft", "energy_above_hull_meV_per_atom": 32, "magnetic_order": "ferromagnetic", "kind_of_order_is_decided_in_this_method": false}, "notes_on_the_results": {"notes": ["The plasma frequency is 2.79 eV along b, 2.06 along a and 1.70 along c, with a root mean square of 2.23.", "The resistivity times λ is 25.2 × 10⁻¹⁶ Ω m² along b, 36.5 along a and 51.0 along c, with a harmonic mean of 34.6.", "The mean plasma frequency is 1.59 eV for the majority spin and 1.56 eV for the minority spin, which add in squares. In these sums the two spins have 0.29 and 0.31 states per eV and atom, with root-mean-square velocities of 3.20 and 3.03 × 10⁵ m/s. With one relaxation time, the current's spin polarisation is 2%, in favour of the majority spin.", "The remaining notes are on the crystal's structure and ground state.", "The magnetic order is undecided, since no order with opposed spins was tried. DFT often gives a metal weak moments that the real one lacks, so this one's may not be real."]}, "run_times": {"this_property": ["r²SCAN single point with band energies, 11 runs (18 atoms, 192 k-points, spin-polarised): from 99 s (bands at 74 k-points) to 4.3 min (bands at 383 k-points) on 16 vCPUs, summing to 34 min.", "BoltzTraP2, band interpolation and Boltzmann transport, 5 runs (18 atoms, 20 bands): from 4 s (30 irreducible k-points) to 14 s (1,148 irreducible k-points) on 4 vCPUs (AMD EPYC), summing to 31 s.", "Together these used 9.0 vCPU-hours."]}}